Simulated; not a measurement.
{"formula": "CsSrFeF6", "space_group": "Imma", "property": "Bader charges", "method": {"name": "r²SCAN+U (U = 2.5 eV on Fe), with Bader's analysis of the density", "program": "our DFT code", "known_error": "In our tests on over 100 crystals, our DFT code's and VASP's mean charges of an element differed by 0.01 e in the median, and by about 0.3 e at most, in perchlorates, where our DFT code's match a calculation with all the electrons."}, "notes": ["Sites are numbered by element in the order of the structure's list, and are given only where an element's atoms differ by 0.05 e or more.", "A Bader charge is not an oxidation state: in a salt it's usually smaller, and in an alloy it also counts how the atoms share the space.", "Our own script averages the atoms' charges, and gives any maximum of the density on a bond between two like atoms of a non-metal or metalloid to those atoms.", "The remaining notes are on the crystal's structure and ground state.", "In our tests on five chlorides and bromides, the gap in r²SCAN with a U was up to 1.5 eV too narrow. We have tested no fluoride, whose gap may be several eV too narrow.", "r²SCAN+U can choose the wrong magnetic order, or give one to a crystal that really has none."], "values": {"mean_charges_e": {"Cs": 0.94, "Sr": 1.73, "Fe": 2.13, "F": -0.8}, "charges_of_unlike_sites_e": {"F1": -0.79, "F2": -0.86, "F3": -0.79}, "mean_basin_volumes_Å3": {"Cs": 36.7, "Sr": 17.1, "Fe": 7.2, "F": 16.3}}, "structure": {"cell": {"a": 7.631, "b": 8.113, "c": 10.364}, "sites": [["Cs", "4e", 0, 0.25, 0.5992], ["Sr", "4a", 0, 0, 0], ["Fe", "4c", 0.25, 0.25, 0.25], ["F", "4e", 0, 0.25, 0.1993], ["F", "4e", 0, 0.25, 0.8857], ["F", "16j", 0.2256, 0.0828, 0.3796]], "relaxed_in": "r²SCAN+U (U = 2.5 eV on Fe)", "starting_structure": "a calculated one from the Alexandria database"}, "ground_state": {"method": "r²SCAN+U", "program": "our DFT code", "energy_above_hull_meV_per_atom": 29, "magnetic_order": "antiferromagnetic"}, "run_times": {"this_property": ["Our DFT code, r²SCAN+U single point with Bader charges (18 atoms, 5×5×5 k-mesh, spin-polarised): 47 s on 16 vCPUs (Intel Xeon)."]}}